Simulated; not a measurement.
{"formula": "C3H5AgOS2", "space_group": "P2_1/c", "property": "effective masses", "method": {"name": "r²SCAN+rVV10 without spin–orbit coupling or phonons, as the bare bands' conductivity masses, averaged over each edge's carriers at 300 K", "program": "The DFT code and BoltzTraP2 26.3.1", "known_error": "In our tests against HSE06 with spin–orbit coupling, r²SCAN's mean masses were 8% off for the electrons of 12 semiconductors and 13% off for the holes of nine, which were mostly too light."}, "notes": ["The layers lie in the bc plane.", "A carrier's mass is the harmonic mean over directions.", "The distance to the next band is the least at one k-point, among the states within 0.1 eV of the edge.", "Values are capped at 50 mₑ. A heavier mass is only rough, and the interpolation's noise can make it far too light.", "Coordinates of k are in the reciprocal axes of the conventional cell.", "The remaining notes are on the crystal's structure and ground state.", "r²SCAN+rVV10 puts Cu's and Ag's filled d levels too high, so such a compound's gap is typically 0.6 to 1.1 eV too narrow, and can close."], "structure": {"cell": {"a": 12.277, "b": 6.184, "c": 7.672, "beta": 104.67}, "sites": [["Ag", "4e", 0.0821, 0.1237, 0.4255], ["H", "4e", 0.3173, 0.5167, 0.6404], ["H", "4e", 0.393, 0.0119, 0.9732], ["H", "4e", 0.4043, 0.6109, 0.2109], ["H", "4e", 0.4924, 0.6633, 0.0654], ["H", "4e", 0.507, 0.6817, 0.763], ["C", "4e", 0.1963, 0.6508, 0.3005], ["C", "4e", 0.3594, 0.6051, 0.5525], ["C", "4e", 0.4463, 0.7621, 0.6541], ["O", "4e", 0.2753, 0.7376, 0.433], ["S", "4e", 0.0971, 0.6665, 0.6943], ["S", "4e", 0.2014, 0.1131, 0.7432]], "relaxed_in": "r²SCAN+rVV10", "starting_structure": "a measured one from the Crystallography Open Database"}, "values": {"electron_mass_mₑ": 2.3, "electron_masses_by_direction_mₑ": {"along b": 1.1, "along c": 2.8, "normal to the bc plane": "over 50"}, "electron_mass_within_layers_mₑ": 1.5, "electron_density_of_states_mass_mₑ": 6.4, "effective_density_of_conduction_states_at_300_K_per_cm3": 4.1e+20, "conduction_bottom_at": "near k = (0.41, 0.04, −0.38)", "distance_to_the_next_conduction_band_eV": 0.0, "hole_mass_mₑ": 3.0, "hole_masses_by_direction_mₑ": {"along c": 1.6, "along b": 2.8, "normal to the bc plane": "over 50"}, "hole_mass_within_layers_mₑ": 2.0, "hole_density_of_states_mass_mₑ": 9.1, "effective_density_of_valence_states_at_300_K_per_cm3": 6.8e+20, "valence_top_at": "near k = (0.41, 0.04, −0.38)", "distance_to_the_next_valence_band_eV": 0.0}, "ground_state": {"method": "r²SCAN+rVV10", "program": "dft", "energy_above_hull_meV_per_atom": 168, "magnetic_order": "none"}, "notes_on_the_results": {"notes": ["Electrons, whose edge lies at a point near k = (0.41, 0.04, −0.38): 1.05 mₑ along b, 2.80 along c and 170 normal to the bc plane, with a harmonic mean of 2.28. Within the layers the mass runs from 1.05 mₑ along b to 2.80 along c, with a harmonic mean of 1.53. Their density-of-states mass, with all bands and valleys, is 6.41 mₑ. At the edge's own wavevector, the next band lies 0.02 eV higher. Among the states within 0.1 eV of the edge, that vertical distance falls to zero.", "Holes, whose edge lies at a point near k = (0.41, 0.04, −0.38): 1.55 mₑ along c, 2.76 along b and over 490 normal to the bc plane, with a harmonic mean of 2.98. Within the layers the mass runs from 1.55 mₑ along c to 2.76 along b, with a harmonic mean of 1.99. Their density-of-states mass, with all bands and valleys, is 9.06 mₑ. At the edge's own wavevector, the next band lies 0.18 eV lower. Among the states within 0.1 eV of the edge, that vertical distance falls to zero.", "The remaining notes are on the crystal's structure and ground state.", "Its volume ends 5% smaller than in the measured structure from which it began. The calculation leaves out thermal and zero-point expansion."]}, "run_times": {"this_property": ["r²SCAN+rVV10 single point with band energies, 7 runs (48 atoms, 18 k-points): from 9 s (bands at 2 k-points) to 72 s (bands at 260 k-points) on 16 vCPUs (AMD EPYC), summing to 5.7 min.", "BoltzTraP2, band interpolation and Boltzmann transport (48 atoms, 7 bands, 738 irreducible k-points): 21 s on 4 vCPUs (AMD EPYC).", "Together these used 93 vCPU-minutes."]}}